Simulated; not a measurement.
{"formula": "SmCuO2", "space_group": "R-3m", "property": "infrared spectrum", "method": {"name": "r²SCAN, from the harmonic vibrations at Γ and the Born charges", "program": "our DFT code", "known_error": "In our tests of r²SCAN on 200 measured infrared and Raman lines of 41 crystals, half of the frequencies were within 1.6% and nine in ten within 7%, soft ones worst, but no intensity was compared with a measurement; none of those tests used our PAW files with 4f in the core."}, "notes": ["By symmetry, the optical modes are A1g + Eg, seen in Raman spectra alone; and 2A2u + 2Eu, seen in infrared spectra alone.", "Only a few kinds of bond are examined in naming a mode's motion, so it may also stretch others.", "The lines are at their harmonic, transverse frequencies. Stability away from Γ wasn't calculated. Intensities are areas, averaged over directions and for a mole of the formula as it's written. A relative one has the largest as 100, and is null where symmetry forbids the line. Brackets give the direction of the field that is absorbed. Only the main shares of the kinetic energy are given.", "The remaining notes are on the crystal's structure and ground state.", "Sm is calculated as trivalent, with its 4f electrons held in the core, so their moment and levels are left out. Its PAW file is pslibrary's, regenerated with an added f projector that was set by agreement with VASP.", "r²SCAN binds monovalent Cu in oxides too weakly against divalent Cu and the metal, by about 0.1 eV for each Cu atom in our test against measurement. So it makes Cu₂O unstable against CuO and Cu, though the real one is stable. Sm's empty 4f level may really lie below the conduction band, and narrow the gap.", "r²SCAN puts Cu's and Ag's filled d levels too high, so such a compound's gap is typically 0.8 to 1.5 eV too narrow, and can close."], "values": {"infrared_active_lines": 4, "strongest_line_cm-1": 303, "its_intensity_km_per_mol": 1273, "total_intensity_km_per_mol": 2161, "highest_polar_longitudinal_frequency_cm-1": 714, "lines": [{"frequency_cm-1": 114, "symmetry": "Eu (⊥ c)", "relative_intensity": 7, "raman_active": false, "kinetic_energy": "Cu 71%, Sm 29%"}, {"frequency_cm-1": 208, "symmetry": "A2u (∥ c)", "relative_intensity": 12, "raman_active": false, "kinetic_energy": "Cu 46%, Sm 39%, O 15%", "motion": "shifts CuO₂ groups"}, {"frequency_cm-1": 303, "symmetry": "Eu (⊥ c)", "relative_intensity": 100, "raman_active": false, "kinetic_energy": "O 87%", "motion": "bends CuO₂ groups"}, {"frequency_cm-1": 368, "symmetry": "Eg", "relative_intensity": null, "raman_active": true, "kinetic_energy": "O 100%", "motion": "turns CuO₂ groups"}, {"frequency_cm-1": 620, "symmetry": "A2u (∥ c)", "relative_intensity": 51, "raman_active": false, "kinetic_energy": "O 71%, Cu 28%", "motion": "stretches Cu–O antisymmetrically"}, {"frequency_cm-1": 673, "symmetry": "A1g", "relative_intensity": null, "raman_active": true, "kinetic_energy": "O 100%", "motion": "stretches Cu–O symmetrically"}]}, "structure": {"cell": {"a": 3.664, "c": 17.006}, "sites": [["Sm", "3a", 0, 0, 0], ["Cu", "3b", 0, 0, 0.5], ["O", "6c", 0, 0, 0.3941]], "relaxed_in": "r²SCAN", "starting_structure": "a measured one from the Crystallography Open Database"}, "ground_state": {"method": "r²SCAN", "program": "our DFT code", "energy_above_hull_meV_per_atom": 35, "magnetic_order_without_4f_moments": "none"}, "notes_on_the_results": {"notes": ["The Born charges, as means over directions and each element's atoms, are 4.11 for Sm, 0.32 for Cu and −2.21 for O. A line's dipole needn't follow from the mean Born charges, since their principal values run from −0.20 to 1.34 for Cu."]}, "run_times": {"this_property": ["Our DFT code, r²SCAN DFPT Γ-point phonons, permittivity and Born charges with their ground state (4 atoms, 256 k-points, 256-point k-mesh for the field's response in a reduced basis, 1,176-point k-mesh for the sum of the electric susceptibility): 85 s on 4 vCPUs (AMD EPYC 9R45)."]}}